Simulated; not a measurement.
{"formula": "Sr3LaV2O8", "space_group": "Amm2", "property": "effective masses", "method": {"name": "r²SCAN+U without spin–orbit coupling or phonons, as the bare bands' conductivity masses, averaged over each edge's carriers at 300 K", "program": "The DFT code and BoltzTraP2 26.3.1"}, "notes": ["A carrier's mass is the harmonic mean over directions.", "The distance to the next band is the least at one k-point, among the states within 0.1 eV of the edge.", "The moments are held in their order, which a real crystal may have lost at 300 K. Another order, even of nearly the same energy, can halve or double a heavy mass.", "Values are capped at 50 mₑ. A heavier mass is only rough, and the interpolation's noise can make it far too light.", "These masses can depend strongly on the U, and with the same U two codes differed by a quarter in one of our tests. Real carriers in such a crystal may hop as small polarons, which are left out.", "The remaining notes are on the crystal's structure and ground state.", "In our tests on oxides, the gap in r²SCAN with a U missed measured ones by 0.5 eV on average, and was about as often too wide as too narrow.", "r²SCAN+U can choose the wrong magnetic order, or give one to a crystal that really has none."], "caution": "Some of these results are doubtful; see the notes after them.", "structure": {"cell": {"a": 5.45, "b": 5.446, "c": 12.6}, "sites": [["Sr", "2a", 0, 0, 0.0011], ["Sr", "2a", 0, 0, 0.288], ["Sr", "2b", 0.5, 0, 0.5], ["La", "2b", 0.5, 0, 0.7873], ["V", "2a", 0, 0, 0.6396], ["V", "2b", 0.5, 0, 0.1441], ["O", "2a", 0, 0, 0.4891], ["O", "2a", 0, 0, 0.8035], ["O", "2b", 0.5, 0, 0.3083], ["O", "2b", 0.5, 0, 0.9719], ["O", "8f", 0.2516, 0.2475, 0.6458]], "relaxed_in": "r²SCAN+U (U = 1 eV on V)", "starting_structure": "a guess, made by putting other elements into another crystal's structure, and relaxing or resizing it with learned potentials"}, "values": {"electron_mass_mₑ": 1.9, "electron_masses_by_direction_mₑ": {"along a": 1.1, "along b": 1.5, "along c": "over 50"}, "electron_density_of_states_mass_mₑ": 8.3, "effective_density_of_conduction_states_at_300_K_per_cm3": 6e+20, "distance_to_the_next_conduction_band_of_its_spin_eV": 0.0, "hole_mass_mₑ": 3.1, "hole_masses_by_direction_mₑ": {"along a": 1.8, "along b": 2.5, "along c": "over 50"}, "hole_density_of_states_mass_mₑ": 5.9, "effective_density_of_valence_states_at_300_K_per_cm3": 3.6e+20, "distance_to_the_next_valence_band_of_its_spin_eV": 0.01}, "ground_state": {"method": "r²SCAN+U", "program": "dft", "energy_above_hull_meV_per_atom": 0, "magnetic_order": "antiferromagnetic", "kind_of_order_is_decided_in_this_method": false}, "notes_on_the_results": {"notes": ["Electrons: 1.07 mₑ along a, 1.49 along b and over 150 along c, with a harmonic mean of 1.86. Their density-of-states mass, with all bands and valleys, is 8.26 mₑ. Two bands of one spin meet at the edge, to within 5 meV.", "Holes: 1.79 mₑ along a, 2.52 along b and over 300 along c, with a harmonic mean of 3.13. Their density-of-states mass, with all bands and valleys, is 5.89 mₑ. At the edge's own wavevector, the next band of its spin lies 0.07 eV lower. Among the states within 0.1 eV of the edge, that vertical distance falls to about 0.01 eV.", "The gap of these bands, 0.68 eV, is well under HSE06's, 1.76, but HSE06 can overstate the gaps of such compounds, so either may be the nearer.", "The magnetic cell is twice as large as the crystal's primitive cell. That folds the bands, so the next band can be the same one, brought from another wavevector.", "The remaining notes are on the crystal's structure and ground state.", "The magnetic order is undecided, since the lowest states are too close to rank with confidence.", "The gap depends on the order: in r²SCAN+U and on the same k-points, another state, with a net moment of 3.0 μB per formula unit, has a gap that is 0.17 eV narrower."], "on_the_method": {"known_error": "We have no test on magnets or on bands as narrow as its holes', whose masses depend strongly on the functional and the U, and whose real carriers often hop as small polarons."}}, "run_times": {"this_property": ["r²SCAN+U single point with band energies, 6 runs (28 atoms, 120 k-points, spin-polarised): from 79 s (bands at 46 k-points) to 4.5 min (bands at 320 k-points) on 16 vCPUs (AMD EPYC), summing to 18 min.", "BoltzTraP2, band interpolation and Boltzmann transport (28 atoms, 10 bands, 753 irreducible k-points): 31 s on 4 vCPUs (AMD EPYC).", "Together these used 4.8 vCPU-hours."]}}